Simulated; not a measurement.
{"formula": "ScCr2B6", "space_group": "P6/mmm", "property": "relaxed structure and formation energy", "method": {"name": "r²SCAN", "program": "dft", "known_error": "On magnetic metals in our tests, it missed measured formation enthalpies by 0.08 eV per atom and volumes by 2% on average. Its competing phases and elements may have used any of our builds. Put on one zero, their energies agreed within 0.13 meV per atom in nine of ten, but about one magnetic run in fifty ended in another state."}, "notes": ["A learned potential took the relaxation's first steps, and DFT finished it. No distortion of lower symmetry was looked for, except any that an order of spins or orbitals brings, so the crystal may be unstable against one.", "The hull is built from a list of measured and predicted phases of these elements, in the same method. Most of those were relaxed by a learned potential and then loosely by DFT, which in a few left the potential's cell as it was.", "In our tests the cohesive energies of 22 transition metals missed by 0.4 eV per atom on average, and a compound carries its elements' errors in proportion.", "The states at the Fermi level are averaged over about 0.1 eV.", "Our list of phases has no other structure of this formula, so none was compared.", "r²SCAN puts the magnetic metals Cr, Fe and Co too low in energy beside many of their compounds, so one that has been made can seem unstable, most of all where that element is among its competing phases. In our tests, the formation energies of CoSb, Co₂P, Zr₂Co, HfCo₂, FeGe, FeSi and Cr₃Si lay about 0.1 to 0.2 eV per atom above measured ones, but those of Pt's alloys with Cr or Fe (CrPt₃, FePt, FePt₃ and Fe₃Pt) lay about as far below.", "r²SCAN can give a metal moments that are too large, or that the real one lacks, and can choose the wrong order."], "structure": {"cell": {"a": 5.203, "c": 3.234}, "sites": [["Sc", "1a", 0, 0, 0], ["Cr", "2c", "1/3", "2/3", 0], ["B", "6k", 0.3386, 0, 0.5]], "relaxed_in": "r²SCAN", "before_relaxation": {"source": "a calculated one from the Alexandria database", "space_group": "P6/mmm", "cell": {"a": 5.207, "c": 3.209}, "sites": [["Sc", "1a", 0, 0, 0], ["Cr", "2c", "1/3", "2/3", 0], ["B", "6k", 0.3384, 0, 0.5]]}}, "values": {"formation_energy_eV_per_atom": -0.556, "energy_above_hull_meV_per_atom": 52, "cohesive_energy_eV_per_atom": 5.91, "band_gap_eV": 0.0, "states_at_fermi_level_per_eV_per_atom": 0.2, "unenhanced_sommerfeld_coefficient_mJ_per_K2_per_mol_of_atoms": 0.47, "density_g_per_cm3": 4.68, "volume_Å3_per_atom": 8.43, "magnetic_order": "ferromagnetic", "kind_of_order_is_decided_in_this_method": true, "net_moment_μB_per_formula_unit": 3.36, "dimensions_of_bonding": 3, "is_polar": false, "nearest_neighbours_Å": {"B–B": 1.68, "Cr–B": 2.36, "Sc–B": 2.39}, "neighbours": {"Sc": "12 B at 2.39 Å, 6 Cr at 3.00 Å and 2 Sc at 3.23 Å", "Cr": "12 B at 2.36 Å, 3 Cr at 3.00 Å and 3 Sc at 3.00 Å", "B": "3 B (1 at 1.68 and 2 at 1.76 Å), 4 Cr at 2.36 Å and 2 Sc at 2.39 Å"}, "lowest_mixture_of_other_formulas": [{"formula": "ScCrB4", "space_group": "Pbam", "share_of_atoms": 0.667, "formation_energy_eV_per_atom": -0.737, "structure_is_by_analogy": true}, {"formula": "CrB2", "space_group": "P6/mmm", "share_of_atoms": 0.333, "formation_energy_eV_per_atom": -0.351, "structure_is_from": "the Materials Project"}], "energy_above_that_mixture_meV_per_atom": 52}, "notes_on_the_results": {"notes": ["The formation energy is relative to hcp Sc (ferromagnetic in r²SCAN, unlike the real metal; the moments lower that metal by about 40 meV per Sc atom), antiferromagnetic bcc Cr and α-rhombohedral B.", "Its electrons could fill whole bands, but these overlap the next by at least 1.11 eV."]}, "run_times": {"relaxation_and_ground_state": ["The learned potential PET-OMat, first guess at the structure, which DFT may not use (9 atoms): 10 s on 4 vCPUs (Intel Xeon).", "r²SCAN single point, 12 runs: from 5 s (9 atoms, 175 k-points, spin-polarised) to 20 s (18 atoms, 384 k-points, spin-polarised, light settings) on 4 vCPUs (AMD EPYC), summing to 2.4 min.", "r²SCAN single point, 9 runs (spin-polarised): from 9 s (18 atoms, 384 k-points, light settings) to 21 s (36 atoms, 400 k-points) on 16 vCPUs (AMD EPYC), summing to 1.8 min.", "r²SCAN relaxation, 4 runs (spin-polarised): from 6 s (9 atoms, 588 k-points, 6 steps) to 17 s (36 atoms, 147 k-points, 7 steps) on 16 vCPUs, summing to 45 s.", "r²SCAN single point with band energies (9 atoms, 1,500 k-points, bands at 251 k-points, spin-polarised): 9 s on 16 vCPUs (AMD EPYC).", "Together these used 54 vCPU-minutes."]}}